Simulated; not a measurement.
{"formula": "In4Se3S", "space_group": "P6_3mc", "property": "electric field gradients and quadrupole couplings", "method": {"name": "r²SCAN+rVV10", "program": "dft", "known_error": "In our tests on 74 crystals, 83 quadrupole couplings of various elements lay typically 10% from the measured ones, and within 25% four times in five, though small ones can be far off."}, "notes": ["The gradients are for atoms at rest. Vzz is the tensor's principal value of largest size. A coupling is the size of eQVzz/h, for the isotope's tabulated quadrupole moment Q (Stone, IAEA, INDC(NDS)-0833, 2021). A site's number counts its element's sites in the structure's order.", "Spin–orbit coupling is left out, which can move the gradients at and beside In. In our tests it moved some heavy elements' by next to nothing, and Bi's in Bi₂Se₃ by over half."], "caution": "The crystal's structure or ground state is in some doubt; see the notes after the results.", "structure": {"cell": {"a": 3.981, "c": 33.46}, "sites": [["In", "2a", 0, 0, 0], ["In", "2a", 0, 0, 0.0834], ["In", "2b", "1/3", "2/3", 0.2467], ["In", "2b", "1/3", "2/3", 0.3299], ["Se", "2a", 0, 0, 0.2083], ["Se", "2a", 0, 0, 0.3684], ["Se", "2b", "1/3", "2/3", 0.9615], ["S", "2b", "1/3", "2/3", 0.1164]], "relaxed_in": "r²SCAN+rVV10", "starting_structure": "a calculated one, made by putting other elements into a structure from the Materials Project or the Crystallography Open Database and relaxing it with the learned potential PET-OMat"}, "values": {"sites": {"In1": {"Vzz_1e21_V_per_m2": -12.0, "asymmetry": 0.0, "Vzz_axis": "along c (towards a neighbouring In)", "isotope": "115In", "quadrupole_coupling_size_MHz": 224, "highest_NQR_line_MHz": 37.3}, "In2": {"Vzz_1e21_V_per_m2": -10.7, "asymmetry": 0.0, "Vzz_axis": "along c (towards a neighbouring In)", "isotope": "115In", "quadrupole_coupling_size_MHz": 200, "highest_NQR_line_MHz": 33.4}, "In3": {"Vzz_1e21_V_per_m2": -11.9, "asymmetry": 0.0, "Vzz_axis": "along c (towards a neighbouring In)", "isotope": "115In", "quadrupole_coupling_size_MHz": 222, "highest_NQR_line_MHz": 37.1}, "In4": {"Vzz_1e21_V_per_m2": -12.1, "asymmetry": 0.0, "Vzz_axis": "along c (towards a neighbouring In)", "isotope": "115In", "quadrupole_coupling_size_MHz": 226, "highest_NQR_line_MHz": 37.7}, "Se1": {"Vzz_1e21_V_per_m2": -5.47, "asymmetry": 0.0}, "Se2": {"Vzz_1e21_V_per_m2": -5.57, "asymmetry": 0.0}, "Se3": {"Vzz_1e21_V_per_m2": -5.09, "asymmetry": 0.0}, "S": {"Vzz_1e21_V_per_m2": -6.52, "asymmetry": 0.0, "isotope": "33S", "quadrupole_coupling_size_MHz": 10.9, "highest_NQR_line_MHz": 5.47}}}, "ground_state": {"method": "r²SCAN+rVV10", "program": "dft", "energy_above_hull_meV_per_atom": 8, "magnetic_order": "none"}, "notes_on_the_results": {"notes": ["By Löwdin's projections, In1's p orbital along the axis of Vzz holds 0.71 electrons, and the two across it 0.49 each on average; In3's p orbital along the axis of Vzz holds 0.70 electrons, and the two across it 0.49 each on average; In4's p orbital along the axis of Vzz holds 0.70 electrons, and the two across it 0.49 each on average. These counts move charge from anions to cations, so they compare only between sites with like neighbours, and to about 0.03 electron. They can explain a change of tens of percent in a gradient, but no smaller one.", "The remaining notes are on the crystal's structure and ground state.", "At its size, the gap in r²SCAN+rVV10 is typically 20 to 40% too narrow, by our tests, and can be under half the real one."]}, "run_times": {"this_property": ["r²SCAN+rVV10 single point with electric field gradients (16 atoms, 200 k-points): 17 s on 16 vCPUs (AMD EPYC).", "r²SCAN+rVV10 single point (16 atoms, 200 k-points): 24 s on 16 vCPUs (AMD EPYC).", "Together these used 11 vCPU-minutes."]}}